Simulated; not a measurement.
{"formula": "Pb(SH)2", "space_group": "Pm", "property": "orbital make-up of the electronic states", "method": {"name": "r²SCAN, with Löwdin's projections of the states", "program": "our DFT code", "known_error": "In our tests on 61 crystals, our DFT code and VASP agreed within 0.05 eV on a centre and 1 point on a share nine times in ten, but another choice of orbitals often changes a share by 10 to 60% of itself, and typically moves a centre by 0.1 eV, or by 0.3 for an early metal's d and 0.7 for a metal's p."}, "notes": ["Our DFT code projects the states on free atoms' orbitals, made orthogonal by Löwdin's method, and our own script averages over energy, so counts and shares are approximate.", "A shell's centre is the mean energy of the middle 80% of its filled states, over all its element's atoms, and its marks are the means around their 10% and 90% points. Its count includes its share of the bonds, so a formally empty shell has one too.", "Energies are from the valence-band top, and states are counted down to −12 eV, or −17 for Pb 6s, Pb 6p and S 3p. A shell may have gaps between its marks, so its centre is a mean and needn't be a level. Weight in a distant band can pull a mark far out, and the centre too.", "The shares of the highest filled and the lowest empty state are means over any states that are degenerate with them. Those within 0.3 eV can differ, since a flatter band nearby can outweigh that state.", "The rest of the states lies in shells that aren't named, such as most elements' outer s, or in no orbital, as between the atoms.", "These states are calculated without spin–orbit coupling, which would split Pb 6p.", "The remaining notes are on the crystal's structure and ground state.", "Without spin–orbit coupling, the gap in r²SCAN of a compound of Pb, Bi or Po can be far wider than the real one, as it is in PbTe and Bi₂Te₃.", "With spin–orbit coupling a gap in r²SCAN is usually too narrow, so it needn't be nearer the real one than the gap without."], "caution": "The crystal's structure or ground state is in some doubt; see the notes after the results.", "structure": {"cell": {"a": 4.235, "b": 4.327, "c": 6.041, "beta": 106.89}, "sites": [["Pb", "1a", 0, 0, 0], ["H", "1a", 0.499, 0, 0.5332], ["H", "1b", 0.6108, 0.5, 0.2259], ["S", "1a", 0.8206, 0, 0.5438], ["S", "1b", 0.5035, 0.5, -0.0082]], "relaxed_in": "r²SCAN", "starting_structure": "a calculated one from the Alexandria database"}, "values": {"filled_shells": {"Pb 6s": {"electrons_per_atom": 1.9, "centre_eV": -6.89, "lower_mark_eV": -8.8, "upper_mark_eV": -1.3}, "Pb 6p": {"electrons_per_atom": 1.5, "centre_eV": null, "lower_mark_eV": null, "upper_mark_eV": -0.9}, "H 1s": {"electrons_per_atom": 0.5, "centre_eV": -4.78, "lower_mark_eV": -5.7, "upper_mark_eV": -3.9}, "S 3p": {"electrons_per_atom": 4.6, "centre_eV": -2.46, "lower_mark_eV": -5.5, "upper_mark_eV": -0.5}}, "shares_within_0.3_eV_of_the_valence_band_top_percent": {"S 3p": 87, "Pb 6s": 7, "Pb 6p": 4, "the rest": 1}, "shares_within_0.3_eV_of_the_conduction_band_bottom_percent": {"Pb 6p": 77, "S 3p": 7, "H 1s": 2, "Pb 6s": 1, "the rest": 14}, "shares_of_the_highest_filled_state_percent": {"S 3p": 64, "Pb 6s": 25, "Pb 6p": 9, "the rest": 2}, "shares_of_the_lowest_empty_state_percent": {"Pb 6p": 81, "S 3p": 3, "H 1s": 1, "the rest": 15}}, "ground_state": {"method": "r²SCAN", "program": "our DFT code", "energy_above_hull_meV_per_atom": 45, "magnetic_order": "none"}, "notes_on_the_results": {"notes": ["Part of Pb 6p lies far down, among the s bands, which pull its lower mark down to −11.3 eV, and can pull its centre too, which comes out at −3.24 eV, so neither is given as a value.", "The remaining notes are on the crystal's structure and ground state.", "The crystal's relaxation moved far from the starting structure."]}, "run_times": {"this_property": ["Our DFT code, r²SCAN single point with density of states (5 atoms, 180 k-points, 1,820-point k-mesh for the density of states): 20 s on 16 vCPUs (Intel Xeon)."]}}